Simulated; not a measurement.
{"formula": "Sc4OsCl4", "space_group": "C2/c", "property": "lattice thermal conductivity", "of": {"temperature_K": 600}, "method": {"name": "the phonons' Boltzmann equation with three-phonon, four-phonon and isotope scattering, and wave-like tunnelling between branches, on forces from r²SCAN", "program": "The DFT code, phono3py 4.13 and FourPhonon 1.3, with our own scripts for the force constants", "known_error": "In our test of r²SCAN near 300 K on 7 crystals with such strongly damped phonons, it was typically a factor of 1.4 from the measured value, and mostly too low."}, "notes": ["The crystal is taken as perfectly ordered, and any mixing of its elements on one kind of site, as in a solid solution, would usually lower the conductivity, and greatly if their masses differ widely.", "The conductivity is a mean over directions, for the perfect lattice as it is at 0 K, whether or not that survives to this temperature.", "The force constants were fitted to the forces in 78 randomly displaced supercells, with Born charges found by perturbation theory with r²SCAN.", "The strongest bonds set the cubic forces' share, which says little of a loosely held atom.", "The carriers' medians are weighted by the heat that each mode carries, and that of the free path needn't be the product of the other two. These medians follow whichever modes still carry the heat, so more scattering can raise them.", "The carriers' speed along a direction is only its part that way, and the figures that name no direction are of the mean.", "Branches are counted from the lowest at each wavevector.", "The phonons' mesh has 350 wavevectors, and a listed mode's share of the heat is that of all its equivalent wavevectors together. The modes nearest Γ also stand for the longer waves that the mesh misses, so their shares, and those of the lowest frequencies, depend on the mesh.", "Tunnelling between branches is in the conductivity, and is left out of the shares of the heat and of the medians.", "An element's sites are numbered in the order in which the structure lists them.", "Wavevectors q are in the reciprocal axes of the conventional cell.", "The values leave out spin–orbit coupling.", "The remaining notes are on the crystal's structure and ground state.", "With spin–orbit coupling a gap in r²SCAN is usually too narrow, so it needn't be nearer the real one than the gap without."], "caution": "Some of these results are doubtful; see the notes after them.", "values": {"conductivity_W_per_m_K": 1.5, "conductivity_by_axis_W_per_m_K": {"a": 1.0, "b": 1.0, "c": 2.4}, "isotopically_pure_conductivity_W_per_m_K": 1.5, "conductivity_in_100_nm_grains_W_per_m_K": 1.3, "conductivity_by_axis_within_one_100_nm_grain_W_per_m_K": {"a": 0.87, "b": 0.88, "c": 2.1}, "frequency_below_which_heat_is_carried_in_100_nm_grains_cm-1": {"50%": 56, "90%": 159}, "percent_of_heat_by_the_lowest_three_branches_in_100_nm_grains": 72, "lattice_thermal_diffusivity_mm2_per_s": 0.8, "isochoric_heat_capacity_MJ_per_m3_K": 1.85, "heat_carriers": {"median_free_path_nm": 11, "median_speed_km_per_s": 2.6, "median_lifetime_ps": 3.7, "percent_of_heat_capacity_that_carries_half_the_heat": 1.0}, "heat_carriers_along_the_best_direction": {"median_speed_km_per_s": 2.3, "median_lifetime_ps": 3.0, "percent_of_heat_capacity_that_carries_half_the_heat": 0.98}, "heat_carriers_along_the_worst_direction": {"median_speed_km_per_s": 1.8, "median_lifetime_ps": 4.9, "percent_of_heat_capacity_that_carries_half_the_heat": 0.29}, "frequency_below_which_heat_is_carried_cm-1": {"50%": 51, "90%": 143}, "percent_of_heat_by_frequency_cm-1": {"0 to 20": 8, "20 to 40": 23, "40 to 60": 29, "60 to 80": 10, "80 to 100": 14, "100 to 120": 3, "120 to 140": 3, "140 to 160": 2, "160 to 180": 2, "180 to 200": 2, "over 200": 5}, "percent_of_heat_by_branch": {"1": 25, "2": 22, "3": 28, "4": 7, "5": 2, "6": 1, "7 to 54": 14}, "modes_that_carry_the_most_heat": [{"branch": 3, "at": "q = (0, 0, 1/7)", "equivalent_wavevectors": 2, "frequency_cm-1": 42, "speed_km_per_s": 5.3, "lifetime_ps": 12, "percent_of_heat": 4.0}, {"branch": 3, "at": "q = (0, 1/5, 1/7)", "equivalent_wavevectors": 4, "frequency_cm-1": 47, "speed_km_per_s": 4.9, "lifetime_ps": 6.2, "percent_of_heat": 2.7}, {"branch": 3, "at": "q = (1/5, 0, 0)", "equivalent_wavevectors": 2, "frequency_cm-1": 24, "speed_km_per_s": 4.0, "lifetime_ps": 15, "percent_of_heat": 1.9}, {"branch": 3, "at": "q = (0, 1/5, 0)", "equivalent_wavevectors": 2, "frequency_cm-1": 25, "speed_km_per_s": 4.1, "lifetime_ps": 14, "percent_of_heat": 1.9}, {"branch": 1, "at": "q = (1/5, 1/5, 0)", "equivalent_wavevectors": 4, "frequency_cm-1": 16, "speed_km_per_s": 1.9, "lifetime_ps": 30, "percent_of_heat": 1.7}, {"branch": 1, "at": "q = (1/5, 0, 0)", "equivalent_wavevectors": 2, "frequency_cm-1": 15, "speed_km_per_s": 2.6, "lifetime_ps": 28, "percent_of_heat": 1.6}, {"branch": 2, "at": "q = (0, 1/5, 1/7)", "equivalent_wavevectors": 4, "frequency_cm-1": 27, "speed_km_per_s": 2.8, "lifetime_ps": 11, "percent_of_heat": 1.6}, {"branch": 3, "at": "q = (1/5, 0, −1/7)", "equivalent_wavevectors": 2, "frequency_cm-1": 48, "speed_km_per_s": 4.9, "lifetime_ps": 7.0, "percent_of_heat": 1.5}], "heat_capacity_weighted_anharmonic_linewidth_percent_of_frequency": 4.4, "cubic_forces_at_classical_thermal_displacements_percent_of_harmonic": 21, "four_phonon_percent_of_heat_carrying_phonons_scattering": 9, "tunnelling_percent_of_conductivity": 23}, "structure": {"cell": {"a": 11.408, "b": 11.266, "c": 6.147, "beta": 90.77}, "sites": [["Sc", "8f", 0.0774, 0.1822, 0.484], ["Sc", "8f", 0.1803, 0.0772, 0.0135], ["Os", "4e", 0, 0.9903, 0.25], ["Cl", "8f", 0.1205, 0.3025, 0.1011], ["Cl", "8f", 0.1944, 0.3867, 0.6022]], "relaxed_in": "r²SCAN", "starting_structure": "a calculated one from the Materials Project"}, "ground_state": {"method": "r²SCAN", "program": "dft", "energy_above_hull_meV_per_atom": 0, "magnetic_order": "none"}, "notes_on_the_results": {"notes": ["The conductivity would be 9% higher without four-phonon scattering, and unchanged in the relaxation-time approximation.", "Our own correction for the longest sound waves, which phono3py's mesh samples poorly, gives 11% of the conductivity.", "The grains' walls are taken to scatter every phonon. The conductivity in grains includes 0.34 W/(m K) of tunnelling, which was calculated again with the walls' scattering added to the modes' widths. The values by axis within one grain include tunnelling.", "Tunnelling isn't calculated again for the mean values without four-phonon scattering and with one isotope of each element, but is held at 0.34 W/(m K).", "By the fitted force constants, the lowest optical mode at Γ is 90 cm⁻¹, with 61% of its kinetic energy on Sc (32% on Sc1 and 29% on Sc2) and 38% on Cl (22% on Cl1 and 16% on Cl2); and the lowest mode of the waves that double the cell, at q = (1/2, 1/2, 0), is 33 cm⁻¹, with 44% of its kinetic energy on Os, 36% on Sc (18% on Sc2 and 18% on Sc1) and 20% on Cl (10% on Cl2). Under 40 cm⁻¹ the fit can be off by tens of cm⁻¹, and can hide a weak instability. A mode can be low because its atoms are heavy, so these shares needn't show which atom is held most loosely.", "At 600 K its phonons are strongly damped. Heat then also shifts their frequencies, which is left out, and can change the value by a third or more.", "A separate calculation of its harmonic spectrum, by frozen waves, found no imaginary mode at its own wavevectors.", "The remaining notes are on the crystal's structure and ground state.", "At its size, the gap in r²SCAN is typically 20 to 40% too narrow, by our tests, and can be under half the real one."]}, "run_times": {"this_property": ["Drawing of randomly displaced supercells: 2 s on 4 vCPUs (AMD EPYC).", "r²SCAN single point, 82 runs: from 11 s (72 atoms, 4 k-points) to 1.9 min (90 atoms, 12 k-points) on 16 vCPUs, summing to 52 min.", "r²SCAN DFPT permittivity and Born charges with their ground state (18 atoms, 54 k-points, further k-points of its own for the field's response): 28 s on 16 vCPUs (Intel Xeon).", "phono3py and FourPhonon, phonon Boltzmann transport with three-phonon scattering and randomly sampled four-phonon processes, after a fit of force constants to given forces (18 atoms, 350 three-phonon q-points): 3.4 min on 16 vCPUs (AMD EPYC).", "Together these used 15 vCPU-hours."]}}